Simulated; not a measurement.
{"formula": "Sn2GeS4", "space_group": "P2_1/m", "property": "Bader charges", "method": {"name": "r²SCAN+rVV10, with Bader's analysis of the density", "program": "our DFT code", "known_error": "In our tests on over 100 crystals, our DFT code's and VASP's mean charges of an element differed by 0.01 e in the median, and by about 0.3 e at most, in perchlorates, where our DFT code's match a calculation with all the electrons."}, "notes": ["A Bader charge is not an oxidation state: in a salt it's usually smaller, and in an alloy it also counts how the atoms share the space.", "Our own script averages the atoms' charges, and gives any maximum of the density on a bond between two like atoms of a non-metal or metalloid to those atoms.", "The values leave out spin–orbit coupling.", "The remaining notes are on the crystal's structure and ground state.", "The gap in r²SCAN+rVV10 is typically 20 to 30% too narrow, by our tests."], "values": {"mean_charges_e": {"Sn": 1.1, "Ge": 1.4, "S": -0.9}, "mean_basin_volumes_Å3": {"Sn": 24.5, "Ge": 12.0, "S": 27.8}}, "structure": {"cell": {"a": 6.607, "b": 6.518, "c": 8.371, "beta": 107.05}, "sites": [["Sn", "2e", 0.2164, 0.25, 0.4312], ["Sn", "2e", 0.2767, 0.25, 0.9392], ["Ge", "2e", 0.6954, 0.25, 0.2841], ["S", "2e", 0.874, 0.25, 0.5521], ["S", "2e", 0.9338, 0.25, 0.1452], ["S", "4f", 0.4696, 0.5059, 0.2057]], "relaxed_in": "r²SCAN+rVV10", "starting_structure": "a calculated one from the Alexandria database"}, "ground_state": {"method": "r²SCAN+rVV10", "program": "our DFT code", "energy_above_hull_meV_per_atom": 56, "magnetic_order": "none"}, "notes_on_the_results": {"notes": ["The remaining notes are on the crystal's structure and ground state.", "Another structure of this formula, one built by analogy with a form of Sn₂SiS₄, in space group P2_1/c, lies 34 meV per atom below the crystal."]}, "run_times": {"this_property": ["Our DFT code, r²SCAN+rVV10 single point with Bader charges (14 atoms, 120 k-points): 12 s on 16 vCPUs (AMD EPYC)."]}}